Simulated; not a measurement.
{"formula": "Na2Co(HPO3)2", "space_group": "P2_12_12_1", "property": "refractive index and optical absorption", "method": {"name": "r²SCAN+U by independent particles, moved to HSE06's gap, without excitons, local fields, phonons or spin–orbit coupling", "program": "dft", "known_error": "We have no test on magnets, and in our tests on 54 other crystals with direct gaps over 1.2 eV, it missed the refractive index measured below the gap by 3% on average."}, "notes": ["In a magnet one shift for all transitions is crude, and those within an ion's own shell, which colour many such crystals, are missing.", "The onsets share the error of HSE06's gap. In our tests on 44 magnetic insulators of 3d metals, HSE06 missed the measured gap, mostly an edge of absorption, by 0.7 eV on average, and was usually too wide.", "Coordinates of k are in the reciprocal axes of the conventional cell.", "The remaining notes are on the crystal's structure and ground state.", "In our tests on oxides, the gap in r²SCAN with a U missed measured ones by 0.5 eV on average, and was about as often too wide as too narrow.", "r²SCAN+U can choose the wrong magnetic order, or give one to a crystal that really has none.", "With a U, an order of the d orbitals can distort a crystal far more than it really does."], "caution": "Some of these results are doubtful; see the notes after them.", "structure": {"cell": {"a": 5.398, "b": 9.114, "c": 12.054}, "sites": [["Na", "4a", 0.2294, 0.0252, 0.4043], ["Na", "4a", 0.2472, 0.4236, 0.2815], ["Co", "4a", 0.2452, 0.1152, 0.1616], ["H", "4a", 0.2408, 0.753, 0.4213], ["H", "4a", 0.2491, 0.7626, 0.0676], ["P", "4a", 0.2348, 0.2501, 0.6838], ["P", "4a", 0.2454, 0.6237, 0.4839], ["O", "4a", 0.0088, 0.5392, 0.4559], ["O", "4a", 0.0178, 0.8203, 0.7943], ["O", "4a", 0.0271, 0.4624, 0.9451], ["O", "4a", 0.0477, 0.6529, 0.2183], ["O", "4a", 0.2403, 0.3305, 0.1055], ["O", "4a", 0.2467, 0.9044, 0.2323]], "relaxed_in": "r²SCAN+U (U = 2.3 eV on Co)", "starting_structure": "a measured one from the Crystallography Open Database"}, "values": {"refractive_index_at_long_wavelengths": 1.61, "electronic_permittivity": 2.6, "refractive_index_at_589_nm": 1.63, "refractive_index_at_589_nm_by_polarisation": {"along a": 1.63, "along b": 1.63, "along c": 1.62}, "birefringence_at_long_wavelengths": 0.009, "birefringence_at_589_nm": 0.009, "abbe_number": 59, "onset_of_direct_absorption_at_1_per_μm_eV": 5.1, "onset_above_band_gap_eV": 0.19, "onset_of_direct_absorption_at_10_per_μm_eV": 5.9, "direct_absorption_at_589_nm_per_μm": 0, "efficiency_of_an_ideal_solar_cell_0.5_μm_thick_by_direct_absorption_percent": 0.0}, "ground_state": {"method": "r²SCAN+U", "program": "dft", "energy_above_hull_meV_per_atom": 12, "magnetic_order": "antiferromagnetic"}, "notes_on_the_results": {"notes": ["Every transition is moved up by 1.14 eV, which makes the least direct gap 4.94 eV, as in HSE06. The band gap in HSE06 is 4.91 eV, and without phonons nothing is absorbed between the two.", "The transition across r²SCAN+U's least direct gap, at the zone-boundary point k = (0.5, 0, 0.5), is forbidden or nearly so: its Kane energy 2|p|²/m is under 0.01 eV. No transition at that point up to 3.0 eV higher has a mean Kane energy of 1 eV.", "Some polarisation reaches 1 per μm at 4.97 eV, but from 5.19 to 5.68 eV none does, and only at 5.73 eV do they all. By axis, it is first reached at 4.97 eV along a, 5.08 eV along b and 5.73 eV along c. In between, the strongest absorption falls back to 0.00 per μm, at 5.35 eV.", "Up to 12 eV, the mean ε₂, smoothed by 0.1 eV, has peaks of 0.35 at 5.9 eV, 2.7 at 9.6 eV and 2.9 at 11.5 eV.", "A weaker band lies below the main absorption, and the onset at 1 per μm may be either's.", "The remaining notes are on the crystal's structure and ground state.", "The crystal's relaxation began in space group Pnma with 52 atoms in the primitive cell, and didn't keep that symmetry.", "The lowest calculated mixture of competing phases rests on the fitted energy of Co, with which that metal's compounds are usually off by 0.1 eV for each of its atoms, and seldom by over 0.3. Alloys and other metal-rich compounds of Co are left out in r²SCAN+U, and one of them might lower the mixture."]}, "run_times": {"this_property": ["HSE06 single point with band energies (52 atoms, 8 k-points, bands at 4 k-points, spin-polarised): 2.9 min on 16 vCPUs (AMD EPYC).", "r²SCAN+U single point with independent-particle optics (52 atoms, 60 k-points, 30-point k-mesh for the optics, 322 bands, k·p interpolation between the k-points, spin-polarised): 3.4 min on 16 vCPUs (AMD EPYC).", "r²SCAN+U single point with independent-particle optics (52 atoms, 60 k-points, 1 k-point for the optics, 103 empty bands, spin-polarised): 5.5 min on 16 vCPUs (AMD EPYC).", "Together these used 3.2 vCPU-hours."]}}